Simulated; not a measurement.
{"formula": "AgTe2Se3", "space_group": "Immm", "property": "electric field gradients and quadrupole couplings", "method": {"name": "r²SCAN+rVV10", "program": "dft", "known_error": "In our tests on 74 crystals, 83 quadrupole couplings of various elements lay typically 10% from the measured ones, and within 25% four times in five, though small ones can be far off."}, "notes": ["The gradients are for atoms at rest. Vzz is the tensor's principal value of largest size. A site's number counts its element's sites in the structure's order.", "Spin–orbit coupling is left out, which can move the gradients at and beside Te. In our tests it moved some heavy elements' by next to nothing, and Bi's in Bi₂Se₃ by over half."], "caution": "Some of these results are doubtful; see the notes after them.", "structure": {"cell": {"a": 3.991, "b": 5.663, "c": 13.179}, "sites": [["Ag", "2a", 0, 0, 0], ["Te", "4i", 0, 0, 0.3435], ["Se", "2d", 0.5, 0, 0.5], ["Se", "4j", 0.5, 0, 0.1396]], "relaxed_in": "r²SCAN+rVV10", "starting_structure": "a calculated one from the Alexandria database"}, "values": {"sites": {"Ag": {"Vzz_1e21_V_per_m2": 1.89, "asymmetry": 0.55, "Vzz_axis": "along b (towards a neighbouring Se)"}, "Te": {"Vzz_1e21_V_per_m2": 24.9, "asymmetry": 0.27}, "Se1": {"Vzz_1e21_V_per_m2": -34.4, "asymmetry": 0.11}, "Se2": {"Vzz_1e21_V_per_m2": 22.6, "asymmetry": 0.39}}}, "ground_state": {"method": "r²SCAN+rVV10", "program": "dft", "energy_above_hull_meV_per_atom": 71, "magnetic_order": "none"}, "notes_on_the_results": {"notes": ["At Ag, a coarser mesh of k-points changes the gradient by 15%.", "By Löwdin's projections, Ag's d orbitals hold 9.77 electrons, and dxy + dx²−y² − (dxz + dyz)/2 − dz² is −0.06, with z along the axis of Vzz. These counts move charge from anions to cations, so they compare only between sites with like neighbours, and to about 0.03 electron. A positive imbalance makes Vzz more positive, but uneven p orbitals, which aren't counted, often outweigh it.", "At Te, Se1 and Se2, a coarser mesh of k-points may change the gradient by up to a quarter, or by 0.04 × 10²¹ V/m² where it is small.", "The remaining notes are on the crystal's structure and ground state.", "Another structure of this formula, one from Alexandria in space group I4/mmm, lies 27 meV per atom below the crystal."]}, "run_times": {"this_property": ["r²SCAN+rVV10 single point with electric field gradients, 2 runs (6 atoms): 6 s (1,296 k-points) and 28 s (3,000 k-points) on 16 vCPUs.", "r²SCAN+rVV10 single point (6 atoms, 576 k-points): 37 s on 4 vCPUs (Intel Xeon).", "Together these used 12 vCPU-minutes."]}}